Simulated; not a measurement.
{"formula": "Tl2BaIrO6", "space_group": "Pmn2_1", "property": "Bader charges", "method": {"name": "r²SCAN, with Bader's analysis of the density", "program": "our DFT code", "known_error": "In our tests on over 100 crystals, our DFT code's and VASP's mean charges of an element differed by 0.01 e in the median, and by about 0.3 e at most, in perchlorates, where our DFT code's match a calculation with all the electrons."}, "notes": ["A Bader charge is not an oxidation state: in a salt it's usually smaller, and in an alloy it also counts how the atoms share the space.", "Our own script averages the atoms' charges, and gives any maximum of the density on a bond between two like atoms of a non-metal or metalloid to those atoms.", "Electrons between the atoms, as in an electride, count as an atom's unless the density has a maximum there.", "The values leave out spin–orbit coupling.", "The remaining notes are on the crystal's structure and ground state.", "Without a U, r²SCAN can turn an insulating oxide or halide with moments into a metal.", "The magnetic orders were compared without spin–orbit coupling, which is strong on Ir, and can change which is lowest.", "r²SCAN can give a metal moments that are too large, or that the real one lacks, and can choose the wrong order."], "caution": "The crystal's structure or ground state is in some doubt; see the notes after the results.", "values": {"mean_charges_e": {"Tl": 1.32, "Ba": 1.6, "Ir": 2.03, "O": -1.05}, "mean_basin_volumes_Å3": {"Tl": 19.0, "Ba": 23.7, "Ir": 11.5, "O": 12.6}}, "structure": {"cell": {"a": 8.209, "b": 5.904, "c": 6.138}, "sites": [["Tl", "4b", 0.2179, 0.2146, 0], ["Ba", "2a", 0, 0.3092, 0.4819], ["Ir", "2a", 0, 0.7266, 0.024], ["O", "2a", 0, 0.011, 0.182], ["O", "2a", 0, 0.4263, 0.8757], ["O", "4b", 0.1674, 0.5929, 0.208], ["O", "4b", 0.1711, 0.8623, 0.8411]], "relaxed_in": "r²SCAN", "starting_structure": "a calculated one from the Alexandria database"}, "ground_state": {"method": "r²SCAN", "program": "our DFT code", "energy_above_hull_meV_per_atom": 60, "magnetic_order": "ferromagnetic", "kind_of_order_is_decided_in_this_method": false}, "notes_on_the_results": {"notes": ["The remaining notes are on the crystal's structure and ground state.", "The crystal's relaxation began in space group P2_1/c with 20 atoms in the primitive cell, and didn't keep that symmetry.", "The magnetic order is undecided, since the lowest states are too close to rank with confidence."]}, "run_times": {"this_property": ["Our DFT code, r²SCAN single point with Bader charges (40 atoms, 192 k-points, spin-polarised): 7.9 min on 16 vCPUs (Intel Xeon)."]}}